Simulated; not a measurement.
{"formula": "SrCrP2O7", "space_group": "P2_1/c", "property": "lattice thermal conductivity", "of": {"temperature_K": 600}, "method": {"name": "the phonons' Boltzmann equation with three-phonon, four-phonon and isotope scattering but none by spins, and wave-like tunnelling between branches, on forces from r²SCAN+U", "program": "The DFT code, phono3py 4.13 and FourPhonon 1.3, with our own scripts for the force constants", "known_error": "In our test of r²SCAN near 300 K on 44 crystals that are bonded in three dimensions, it lay typically 13% above single crystals' measured values and 50% above polycrystals', and one in ten was off by a factor of 2. None of those was a metal or a magnet, or held hydrogen."}, "notes": ["The conductivity is a mean over directions, for the perfect lattice as it is at 0 K, whether or not that survives to this temperature.", "The force constants were fitted to the forces in 36 randomly displaced supercells, with Born charges found by perturbation theory with PBEsol+U, on the crystal as relaxed in that, with a U of 2.8 eV on Cr.", "The forces are those of the antiferromagnetic state that was calculated, at 0 K. Heat that the spins carry is left out, and so is their scattering of phonons. That scattering would lower the lattice's part, above all where the spins are disordered. In our test at 300 K, MnF₂, MnO and MnTe, and NiO and Fe₂O₃ with a U, came out at 0.7 to 1.4 times their measured conductivities, but Cr₂O₃ at 3.4 times.", "The strongest bonds set the cubic forces' share, which says little of a loosely held atom.", "The carriers' medians are weighted by the heat that each mode carries, and that of the free path needn't be the product of the other two. These medians follow whichever modes still carry the heat, so more scattering can raise them.", "Branches are counted from the lowest at each wavevector.", "The phonons' mesh has 105 wavevectors, and a listed mode's share of the heat is that of all its equivalent wavevectors together. The modes nearest Γ also stand for the longer waves that the mesh misses, so their shares, and those of the lowest frequencies, depend on the mesh.", "Tunnelling between branches is in the conductivity, and is left out of the shares of the heat and of the medians.", "The heat capacity and the diffusivity too are the vibrations' alone.", "Wavevectors q are in the reciprocal axes of the conventional cell.", "The remaining notes are on the crystal's structure and ground state.", "In our tests on oxides, the gap in r²SCAN with a U missed measured ones by 0.5 eV on average, and was about as often too wide as too narrow.", "r²SCAN+U can choose the wrong magnetic order, or give one to a crystal that really has none."], "structure": {"cell": {"a": 5.441, "b": 8.302, "c": 13.639, "beta": 113.18}, "sites": [["Sr", "4e", 0.0081, 0.1574, 0.2215], ["Cr", "4e", 0.3206, 0.6448, 0.6108], ["P", "4e", 0.3285, 0.1973, 0.0141], ["P", "4e", 0.4072, 0.0389, 0.6612], ["O", "4e", 0.1244, 0.1815, 0.9013], ["O", "4e", 0.1842, 0.0616, 0.6995], ["O", "4e", 0.2577, 0.099, 0.0948], ["O", "4e", 0.3149, 0.1165, 0.5448], ["O", "4e", 0.3337, 0.6237, 0.7663], ["O", "4e", 0.3822, 0.6645, 0.472], ["O", "4e", 0.4748, 0.6351, 0.1498]], "relaxed_in": "r²SCAN+U (U = 1 eV on Cr)", "starting_structure": "a measured one from the Crystallography Open Database"}, "values": {"conductivity_W_per_m_K": 1.5, "conductivity_by_axis_W_per_m_K": {"a": 1.3, "b": 1.7, "c": 1.6}, "principal_conductivities_W_per_m_K": [1.1, 1.6, 1.7], "isotopically_pure_conductivity_W_per_m_K": 1.5, "conductivity_in_100_nm_grains_W_per_m_K": 1.4, "conductivity_by_axis_within_one_100_nm_grain_W_per_m_K": {"a": 1.2, "b": 1.6, "c": 1.5}, "frequency_below_which_heat_is_carried_in_100_nm_grains_cm-1": {"50%": 61, "90%": 256}, "percent_of_heat_by_the_lowest_three_branches_in_100_nm_grains": 55, "lattice_thermal_diffusivity_mm2_per_s": 0.53, "isochoric_heat_capacity_MJ_per_m3_K": 2.79, "heat_carriers": {"median_free_path_nm": 10, "median_speed_km_per_s": 2.9, "median_lifetime_ps": 2.8, "percent_of_heat_capacity_that_carries_half_the_heat": 0.47}, "frequency_below_which_heat_is_carried_cm-1": {"50%": 56, "90%": 223}, "percent_of_heat_by_frequency_cm-1": {"0 to 50": 45, "50 to 100": 33, "100 to 150": 7, "150 to 200": 4, "200 to 250": 2, "250 to 300": 2, "300 to 350": 2, "350 to 400": 1, "over 400": 4}, "percent_of_heat_by_branch": {"1": 22, "2": 21, "3": 16, "4": 7, "5": 8, "6": 2, "7 to 132": 24}, "modes_that_carry_the_most_heat": [{"branch": 4, "at": "q = (1/7, 0, −1/3)", "equivalent_wavevectors": 2, "frequency_cm-1": 62, "speed_km_per_s": 5.4, "lifetime_ps": 4.1, "percent_of_heat": 3.7}, {"branch": 3, "at": "q = (1/7, 0, 0)", "equivalent_wavevectors": 2, "frequency_cm-1": 49, "speed_km_per_s": 4.8, "lifetime_ps": 5.2, "percent_of_heat": 3.6}, {"branch": 2, "at": "q = (0, 1/5, 0)", "equivalent_wavevectors": 2, "frequency_cm-1": 29, "speed_km_per_s": 3.6, "lifetime_ps": 10, "percent_of_heat": 3.4}, {"branch": 3, "at": "q = (0, 1/5, 0)", "equivalent_wavevectors": 2, "frequency_cm-1": 48, "speed_km_per_s": 4.6, "lifetime_ps": 6.2, "percent_of_heat": 3.4}, {"branch": 1, "at": "q = (0, 0, 1/3)", "equivalent_wavevectors": 2, "frequency_cm-1": 25, "speed_km_per_s": 3.1, "lifetime_ps": 11, "percent_of_heat": 3.2}, {"branch": 5, "at": "q = (1/7, 1/5, −1/3)", "equivalent_wavevectors": 4, "frequency_cm-1": 78, "speed_km_per_s": 4.9, "lifetime_ps": 2.5, "percent_of_heat": 3.1}, {"branch": 2, "at": "q = (0, 0, 1/3)", "equivalent_wavevectors": 2, "frequency_cm-1": 30, "speed_km_per_s": 3.3, "lifetime_ps": 8.7, "percent_of_heat": 2.8}, {"branch": 1, "at": "q = (0, 1/5, 1/3)", "equivalent_wavevectors": 4, "frequency_cm-1": 38, "speed_km_per_s": 3.3, "lifetime_ps": 4.9, "percent_of_heat": 2.7}], "heat_capacity_weighted_anharmonic_linewidth_percent_of_frequency": 4.0, "cubic_forces_at_classical_thermal_displacements_percent_of_harmonic": 19, "four_phonon_percent_of_heat_carrying_phonons_scattering": 14, "tunnelling_percent_of_conductivity": 39}, "ground_state": {"method": "r²SCAN+U", "program": "dft", "energy_above_hull_meV_per_atom": 0, "magnetic_order": "antiferromagnetic"}, "notes_on_the_results": {"notes": ["The direction of the lowest principal value lies 19° from the normal to b and c.", "The conductivity would be 11% higher without four-phonon scattering, and unchanged in the relaxation-time approximation.", "Our own correction for the longest sound waves, which phono3py's mesh samples poorly, gives 13% of the conductivity.", "The grains' walls are taken to scatter every phonon. The conductivity in grains includes 0.58 W/(m K) of tunnelling, which was calculated again with the walls' scattering added to the modes' widths. The values by axis within one grain include tunnelling.", "Tunnelling isn't calculated again for the mean values without four-phonon scattering and with one isotope of each element, but is held at 0.58 W/(m K).", "By the fitted force constants, the lowest optical mode at Γ is 61 cm⁻¹, moving the atoms mostly along b, with 56% of its kinetic energy on Sr, 23% on O and 12% on P; and the lowest mode of the waves that double the cell, at q = (0, 0, 1/2), is 36 cm⁻¹, moving the atoms mostly along b, with 34% of its kinetic energy on Sr, 33% on O, 18% on P and 14% on Cr. Under 40 cm⁻¹ the fit can be off by tens of cm⁻¹, and can hide a weak instability. A mode can be low because its atoms are heavy, so these shares needn't show which atom is held most loosely.", "A separate calculation of its harmonic spectrum, by frozen waves, found no imaginary mode at its own wavevectors."]}, "run_times": {"this_property": ["Drawing of randomly displaced supercells: 16 s on 4 vCPUs (Intel Xeon).", "r²SCAN+U single point, 30 runs (spin-polarised): from 74 s (264 atoms, 2 k-points) to 7.3 min (440 atoms, 2 k-points) on 16 vCPUs, summing to 98 min.", "r²SCAN+U single point, 6 runs (264 atoms, 1 k-point, spin-polarised): 3.0 to 6.1 min each on 4 vCPUs, summing to 29 min.", "r²SCAN+U single point, 4 runs (spin-polarised): from 8 s (440 atoms, 1 k-point) to 12 s (440 atoms, 2 k-points) on one H100 GPU, summing to 37 s.", "PBEsol+U single point, 3 runs (88 atoms, spin-polarised): from 62 s (12 k-points) to 91 s (36 k-points) on 4 vCPUs, summing to 3.8 min.", "PBEsol+U search for the lowest filling of the orbitals (88 atoms, 4 k-points, spin-polarised, light settings): 19 min on 4 vCPUs (AMD EPYC 7R43).", "PBEsol+U relaxation (88 atoms, 12 k-points, spin-polarised, 7 steps): 7 s on one H100 GPU.", "PBEsol+U single point with band energies (88 atoms, 36 k-points, bands at 35 k-points, spin-polarised): 7 s on one H100 GPU.", "PBEsol+U single point with band energies (88 atoms, 36 k-points, bands at 22 k-points, spin-polarised): 60 s on 16 vCPUs (Intel Xeon 6975P-C).", "PBEsol+U DFPT permittivity and Born charges with their ground state (88 atoms, 18 k-points, further k-points of its own for the field's response, spin-polarised): 3.2 min on 16 vCPUs (Intel Xeon 6975P-C).", "phono3py and FourPhonon, phonon Boltzmann transport with three-phonon scattering and randomly sampled four-phonon processes, after a fit of force constants to given forces (44 atoms, 105 three-phonon q-points): 17 min on 16 vCPUs (Intel Xeon).", "Together these used 35 vCPU-hours and 50 s of an H100."]}}